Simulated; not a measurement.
{"formula": "CaPdP", "space_group": "I4_1md", "property": "plasma frequency and Fermi velocity", "method": {"name": "r²SCAN", "program": "The DFT code and BoltzTraP2 26.3.1", "known_error": "In our tests on 28 metals, its plasma frequencies missed the measured ones by 13% in the median and were mostly too high, most of all in the magnets Fe and FeSn, at 1.7 and 2.6 times the measured."}, "notes": ["BoltzTraP2 interpolated the bands from 161 irreducible k-points. The sums over the Fermi surface are at 300 K, without spin–orbit coupling. The plasma frequency is Drude's, unscreened. All electrons are taken to have one mean free path λ, which isn't calculated. Correlations that make electrons heavier are left out."], "caution": "The crystal's structure or ground state is in some doubt; see the notes after the results.", "values": {"plasma_frequency_eV": 4.16, "rms_fermi_velocity_1e5_m_per_s": 6.28, "resistivity_times_mean_free_path_1e-16_ohm_m2": 18.2, "lowest_plasma_frequency_eV": 3.82, "highest_plasma_frequency_eV": 4.32, "resistivity_times_mean_free_path_along_best_axis_1e-16_ohm_m2": 16.3, "resistivity_times_mean_free_path_along_worst_axis_1e-16_ohm_m2": 23.6}, "structure": {"cell": {"a": 4.069, "c": 14.257}, "sites": [["Ca", "4a", 0, 0, 0], ["Pd", "4a", 0, 0, 0.4158], ["P", "4a", 0, 0, 0.5814]], "relaxed_in": "r²SCAN", "starting_structure": "a calculated one from the Alexandria database"}, "ground_state": {"method": "r²SCAN", "program": "dft", "energy_above_hull_meV_per_atom": 5, "magnetic_order": "none"}, "notes_on_the_results": {"notes": ["The plasma frequency is 4.32 eV in the ab plane and 3.82 along c, with a root mean square of 4.16. On their own k-mesh, these sums have 0.33 states per eV and atom at the Fermi level.", "The resistivity times λ is 16.3 × 10⁻¹⁶ Ω m² in the ab plane and 23.6 along c, with a harmonic mean of 18.2.", "The remaining notes are on the crystal's structure and ground state.", "The crystal lies 5 meV per atom above another structure of this formula, one built by analogy with a form of CaPtP, in space group Pmc2_1."]}, "run_times": {"this_property": ["r²SCAN single point with band energies, 2 runs (6 atoms, 400 k-points): 17 s (bands at 87 k-points) and 20 s (bands at 161 k-points) on 4 vCPUs (AMD EPYC).", "r²SCAN single point with band energies (6 atoms, 400 k-points, bands at 320 k-points): 14 s on 16 vCPUs (AMD EPYC).", "BoltzTraP2, band interpolation and Boltzmann transport, 2 runs (6 atoms, 3 bands): 8 s (87 irreducible k-points) and 8 s (161 irreducible k-points) on 4 vCPUs (AMD EPYC).", "Together these used 7.3 vCPU-minutes."]}}